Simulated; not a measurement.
{"formula": "Ca2Zn3", "space_group": "Immm", "property": "orbital make-up of the electronic states", "method": {"name": "r²SCAN, with Löwdin's projections of the states", "program": "our DFT code", "known_error": "In our tests on 61 crystals, our DFT code and VASP agreed within 0.05 eV on a centre and 1 point on a share nine times in ten, but another choice of orbitals often changes a share by 10 to 60% of itself, and typically moves a centre by 0.1 eV, or by 0.3 for an early metal's d and 0.7 for a metal's p."}, "notes": ["Our DFT code projects the states on free atoms' orbitals, made orthogonal by Löwdin's method, and our own script averages over energy, so counts and shares are approximate.", "A shell's centre is the mean energy of the middle 80% of its filled states, over all its element's atoms, and its marks are the means around their 10% and 90% points. Its count includes its share of the bonds, so a formally empty shell has one too.", "In our tests against measurement (in arXiv:1505.05245 and arXiv:2007.11150), r²SCAN put the d states of Zn and Cd 1.6 to 3.2 eV too high.", "Energies are from the Fermi level, and states are counted down to −17 eV. A shell may have gaps between its marks, so its centre is a mean and needn't be a level. Weight in a distant band can pull a mark far out, and the centre too.", "Densities of states are of both spins, and are converged to about 5%, except beside narrow peaks and in dips. Those at the Fermi level are averaged over about 0.1 eV, so beside a steep edge they take in its tail.", "The empty d shell of Ca is projected on for the shares, and not for the counts.", "The d shell of Ca is wide enough to take in part of the neighbours' states, so its weight at the Fermi level can be too high."], "caution": "Some of these results are doubtful; see the notes after them.", "structure": {"cell": {"a": 4.436, "b": 5.35, "c": 9.431}, "sites": [["Ca", "4i", 0, 0, 0.3074], ["Zn", "2b", 0, 0.5, 0.5], ["Zn", "4g", 0, 0.2519, 0]], "relaxed_in": "r²SCAN", "starting_structure": "a calculated one from the Alexandria database"}, "values": {"filled_shells": {"Zn 3d": {"electrons_per_atom": 10.0, "centre_eV": -7.31, "lower_mark_eV": -7.8, "upper_mark_eV": -6.9}}, "states_at_the_fermi_level_per_eV_per_atom": 0.55, "mean_states_per_eV_per_atom_in_ranges_from_the_fermi_level": {"−1.5 to 0 eV": 0.47, "−0.3 to 0 eV": 0.57, "0 to 0.3 eV": 0.49, "0 to 1.5 eV": 0.54}, "shares_at_the_fermi_level_percent": {"Ca 3d": 48, "Zn 3d": 1, "the rest": 51}, "states_at_the_fermi_level_per_eV_per_atom_of_its_element": {"Ca 3d": 0.66, "Zn 3d": 0.007}}, "ground_state": {"method": "r²SCAN", "program": "our DFT code", "energy_above_hull_meV_per_atom": 4, "magnetic_order": "none"}, "notes_on_the_results": {"notes": ["Within 1.5 eV of the Fermi level the density of states, per eV and atom and averaged over about 0.1 eV, is highest (0.74) at +1.10 eV. Within 1.5 eV of the Fermi level it is lowest (0.34) at −1.15 eV.", "The rest of the states lies in shells that aren't named, such as most elements' outer s, or in no orbital, as between the atoms. At the Fermi level it is so large that the named shells are a poor description. Most metals' empty p shells aren't projected on, so their neighbours' counts and shares take in part of that weight."]}, "run_times": {"this_property": ["Our DFT code, r²SCAN single point with density of states, 2 runs (5 atoms, 9×9×9 k-mesh, 16×16×16 k-mesh for the density of states): 14 to 20 s each on 16 vCPUs (AMD EPYC).", "Of these, the runs added for the analysis of the shells (methods run: r²SCAN) used 5.3 vCPU-minutes.", "Of these, the runs added for the analysis of the Fermi level (methods run: r²SCAN) used 3.7 vCPU-minutes.", "A calculation may also rest on runs that weren't added for it."]}}